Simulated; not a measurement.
{"fragment": "SiH3CH3", "formula": "SiCH6", "face": "NiSi(111)", "about": "Part of a network of reactions for the thermal atomic layer deposition of NiSi on itself. The slab was cut from the crystal at rev-vdW-DF2's lattice (a = 5.156, b = 3.364, c = 5.600 Å), and is 8.2 Å thick, with its lowest 57% of atoms held and Ni and Si outermost. In rev-vdW-DF2 it had the lowest surface energy, by only 1 to 3%, of 39 endings of 9 low-index faces that aren't polar, each in its smallest cell, at chemical potentials midway between those of the film's equilibria with its two neighbouring solids. In rev-vdW-DF2's tests of this slab with Cl, CO and an adatom, a finer k-mesh than the energies' moved an energy of adsorption by up to 0.01 eV (0.8%), a wider cell (where the site was the same) by 0.009 eV (0.7%), and more held layers by 0.03 eV (2.3%), where the percentages are of those energies' mean size.", "method": "Plane-wave PAW DFT. rev-vdW-DF2 made the structures and vibrations, from starts that learned potentials proposed, and r²SCAN+rVV10, optB88-vdW and RPBE are single points on those structures. optB88-vdW is close kin to rev-vdW-DF2, so their agreement shows little, and RPBE has no dispersion, so it binds large fragments too weakly. A star marks what is adsorbed. Each fragment is alone in its cell on a clean face, where a film that grows is crowded and rough. Energies are electronic, with no zero-point energy unless they say so. The slab is Ni42Si48, with its lowest 51 atoms held, in a cell of 1.16 nm² by 25 Å, with a dipole correction. Its k-mesh is 2×2 shifted for structures and 3×3 shifted for energies, which are extrapolated from a Gaussian smearing of 0.2 eV. Each energy had a search for lower electronic states. rev-vdW-DF2's also tested for a magnet, and the other methods have spin only where it found one. Free molecules and solids were relaxed in rev-vdW-DF2 too, in cells and meshes of their own, and each method has one cutoff for them and the slab. Atoms count as bonded within 1.22 times the sum of their covalent radii plus 0.1 Å, and hollows of different stacking aren't told apart. Wavenumbers are with the slab held still, so by the reduced mass the stretch of a bond to one of its atoms is too low, by up to about half where that atom is much the lighter.", "search": "The learned potential PET-MAD relaxed 40 starts, which were made by bringing the free molecule down onto the face, so a form that lies behind a barrier isn't among them. It then tried 16 changes to the lowest. Another learned potential relaxed 96 more starts. DFT relaxed 5 of the proposed structures.", "known_errors": ["Against 9 binding energies of H, O and small molecules on Ru, Rh and Ir, derived from measurements, the mean absolute error was 0.33 eV (29% of the mean size) in rev-vdW-DF2, 0.49 (43%) in r²SCAN+rVV10, 0.33 (29%) in optB88-vdW and 0.29 (25%) in RPBE. In rev-vdW-DF2, all of them were too strong. RPBE's error is mostly that of NH₃ and two alkanes, which it binds too weakly or not at all. In rev-vdW-DF2, 7 differences between them of over 0.2 eV (0.61 on average) were 25% off, and 100% had the right sign. So rev-vdW-DF2 missed our pass mark (0.2 eV and 25%, with differences under 50% off and 85% right in sign). Trends between faces are barely tested. No measured case had a halogen, a precursor or a large ligand, or was on Mo or a compound.", "A random 75 early fragments were searched again, about three times as hard and from another seed. In rev-vdW-DF2 that found a state over 0.1 eV lower (3% of a mean formation energy) in 6 of them, by at most 0.8 eV. The larger ones among them had had about 50 to 65 starts on PET-MAD, where later ones have 112."], "first_starts_that_became_something_else_on_PET-MAD": {"SiH2CH3* + H*": 1}, "adsorption_energy_eV": {"reaction": "SiH3CH3(g) → SiH3CH3*", "rev-vdW-DF2": -0.38, "r²SCAN+rVV10": -0.42, "optB88-vdW": -0.42, "RPBE": 0.15, "range": "0.57 eV, 166% of their mean size (0.04 eV without RPBE)", "signs": "differ, but only by RPBE's"}, "formation_energy_eV": {"reaction": "CH4(g) + SiH4(g) → SiH3CH3* + H2(g)", "rev-vdW-DF2": -0.13, "r²SCAN+rVV10": -0.16, "optB88-vdW": -0.17, "RPBE": 0.47, "range": "0.64 eV, 275% of their mean size (0.04 eV without RPBE)", "signs": "differ, but only by RPBE's"}, "desorption": {"about": "Whole, by detailed balance with an ideal gas, assuming that every collision sticks with no barrier, on 15 sites a nm². It may react sooner. The adsorbate's atoms vibrate harmonically on a rigid slab, with imaginary modes and those under 50 cm⁻¹ raised to that, which understates the entropy of what is loosely bound.", "°C": [200, 300, 400], "rev-vdW-DF2_zero_point_change_on_adsorbing_eV": -0.01, "free_energy_of_adsorption_at_10_Pa_eV": {"rev-vdW-DF2": [0.66, 0.87, 1.07], "r²SCAN+rVV10": [0.62, 0.83, 1.04], "optB88-vdW": [0.62, 0.83, 1.04]}, "log10_rate_constant_per_s": {"rev-vdW-DF2": [11.1, 11.7, 12.0], "r²SCAN+rVV10": [10.7, 11.3, 11.8], "optB88-vdW": [10.7, 11.3, 11.8], "range": [0.4, 0.4, 0.2]}, "unbound_at_this_structure_or_too_weakly_bound_for_a_rate_in": ["RPBE"]}, "in_rev-vdW-DF2": {"bonded": "no bond to the slab", "bonds_to_the_slab_Å": "none, and the nearest contact is 2.05 Å", "own_bonds_Å": {"C1–H2": 1.1, "C1–H3": 1.1, "C1–H4": 1.1, "C1–Si5": 1.87, "Si5–H6": 1.49, "Si5–H7": 1.54, "Si5–H8": 1.49}, "bader_charge_e": 0.0, "bader_charges_e": {"C1": -0.74, "H2": 0.02, "H3": 0.02, "H4": 0.02, "Si5": 2.63, "H6": -0.65, "H7": -0.65, "H8": -0.66}, "work_function_eV": {"clean": 4.92, "with_it": 4.5}, "largest_move_of_a_slab_atom_Å": 0.08, "wavenumbers_cm-1": "35 44 48 71 112 128 215 497 513 687 828 830 863 866 917 1240 1398 1402 1802 2158 2169 2938 3016 3019", "poses_and_their_eV_above_it_on_the_structures_mesh": [["no bond to the slab", 0.0], ["no bond to the slab", 0.1], ["no bond to the slab", 0.16]], "structure_Å": "C1 0.00 0.00 3.13; H2 0.89 0.59 2.88; H3 -0.29 0.25 4.16; H4 -0.82 0.30 2.46; Si5 0.35 -1.83 3.00; H6 1.43 -2.26 3.94; H7 0.91 -2.15 1.60; H8 -0.86 -2.68 3.20"}, "run_times": ["a search for a fragment's poses with the learned potential PET-MAD (98 atoms): 425 s on 16 vCPUs (AMD EPYC).", "relaxations with a learned potential, and not DFT (98 atoms): 7 s on one shared H100.", "rev-vdW-DF2 relaxation of a slab, 6 runs (90 to 98 atoms): 40 to 614 s each on 16 vCPUs (AMD EPYC).", "rev-vdW-DF2 single point on a slab, with a search for lower electronic states, 3 runs (90 to 98 atoms): 27 to 373 s each on 16 vCPUs (AMD EPYC).", "r²SCAN+rVV10 single point on a slab, with a search for lower electronic states, 2 runs (90 to 98 atoms): 126 to 239 s each on 16 vCPUs (AMD EPYC, Intel Xeon).", "optB88-vdW single point on a slab, with a search for lower electronic states, 2 runs (90 to 98 atoms): 44 to 82 s each on 16 vCPUs (AMD EPYC).", "RPBE single point on a slab, with a search for lower electronic states, 2 runs (90 to 98 atoms): 29 to 62 s each on 16 vCPUs (AMD EPYC).", "rev-vdW-DF2 force constants of an adsorbate by finite differences in the DFT code, 2 runs (98 atoms): 522 to 525 s each on 16 vCPUs (AMD EPYC)."]}